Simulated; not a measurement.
{"formula": "Yb(OH)2Cl", "space_group": "P2_1/m", "property": "infrared spectrum", "method": {"name": "r²SCAN+rVV10, from the harmonic vibrations at Γ and the Born charges, with those charges from Berry phases, and with the electronic permittivity in HSE06", "program": "dft", "known_error": "In our tests of r²SCAN on 200 measured infrared and Raman lines of 41 crystals, half of the frequencies were within 1.6% and nine in ten within 7%, soft ones worst, but no intensity was compared with a measurement; none of those tests was on a magnet."}, "notes": ["In our tests HSE06's electronic permittivity was 5% below the measured one in MnO, and 7 to 25% below PBEsol+U's in four oxides.", "By symmetry, the optical modes are 12Ag + 6Bg, seen in Raman spectra alone; and 5Au + 10Bu, seen in infrared spectra alone.", "Only a few kinds of bond are examined in naming a mode's motion, so it may also stretch others.", "The lines are at their harmonic, transverse frequencies. Stability away from Γ wasn't calculated. Intensities are areas, averaged over directions and for a mole of the formula as it's written. A relative one has the largest as 100, and is null where symmetry forbids the line. Brackets give the direction of the field that is absorbed. Only the main shares of the kinetic energy are given.", "Harmonic stretches of bonds to H lie several per cent above the real ones.", "The values leave out spin–orbit coupling.", "The remaining notes are on the crystal's structure and ground state.", "r²SCAN binds trivalent Yb too weakly, by about 0.6 eV for each Yb atom beyond its usual error, and divalent YbCl₂ by 0.4, in our tests against measurement. It also puts Yb's filled 4f levels too high, which narrows the gap of a compound of divalent Yb or closes it.", "Beside the open 4f shell of trivalent Ce, Eu or Yb, the gap in r²SCAN+rVV10 usually opens at the 4f levels, and was 4 to 8 times too narrow in our tests on five oxides.", "r²SCAN+rVV10 can choose the wrong magnetic order, or give one to a crystal that really has none."], "structure": {"cell": {"a": 6.097, "b": 3.532, "c": 6.545, "beta": 105.83}, "sites": [["Yb", "2e", 0.2162, 0.25, 0.3903], ["O", "2e", 0.0492, 0.25, 0.6628], ["O", "2e", 0.6062, 0.25, 0.4104], ["H", "2e", 0.1424, 0.25, 0.8087], ["H", "2e", 0.6257, 0.25, 0.2683], ["Cl", "2e", 0.7269, 0.25, 0.925]], "relaxed_in": "r²SCAN+rVV10", "starting_structure": "a measured one from the Crystallography Open Database"}, "values": {"infrared_active_lines": 15, "strongest_line_cm-1": 3681, "its_intensity_km_per_mol": 998, "total_intensity_km_per_mol": 3191, "highest_polar_longitudinal_frequency_cm-1": 3712, "lines": [{"frequency_cm-1": 103, "symmetry": "Ag", "relative_intensity": null, "raman_active": true, "kinetic_energy": "Yb 91%"}, {"frequency_cm-1": 104, "symmetry": "Bg", "relative_intensity": null, "raman_active": true, "kinetic_energy": "Yb 94%"}, {"frequency_cm-1": 112, "symmetry": "Bu (⊥ b)", "relative_intensity": 6, "raman_active": false, "kinetic_energy": "Cl 82%, Yb 16%"}, {"frequency_cm-1": 124, "symmetry": "Au (∥ b)", "relative_intensity": 13, "raman_active": false, "kinetic_energy": "Cl 84%, Yb 16%"}, {"frequency_cm-1": 141, "symmetry": "Bg", "relative_intensity": null, "raman_active": true, "kinetic_energy": "Cl 95%"}, {"frequency_cm-1": 154, "symmetry": "Ag", "relative_intensity": null, "raman_active": true, "kinetic_energy": "Yb 52%, Cl 47%"}, {"frequency_cm-1": 160, "symmetry": "Ag", "relative_intensity": null, "raman_active": true, "kinetic_energy": "Cl 52%, Yb 41%"}, {"frequency_cm-1": 186, "symmetry": "Bu (⊥ b)", "relative_intensity": 15, "raman_active": false, "kinetic_energy": "Cl 77%, Yb 19%"}, {"frequency_cm-1": 203, "symmetry": "Ag", "relative_intensity": null, "raman_active": true, "kinetic_energy": "Cl 85%"}, {"frequency_cm-1": 267, "symmetry": "Au (∥ b)", "relative_intensity": 22, "raman_active": false, "kinetic_energy": "O 84%", "motion": "shifts OH groups"}, {"frequency_cm-1": 287, "symmetry": "Bu (⊥ b)", "relative_intensity": 20, "raman_active": false, "kinetic_energy": "O 84%", "motion": "shifts OH groups"}, {"frequency_cm-1": 322, "symmetry": "Bg", "relative_intensity": null, "raman_active": true, "kinetic_energy": "O 98%", "motion": "shifts OH groups"}, {"frequency_cm-1": 322, "symmetry": "Ag", "relative_intensity": null, "raman_active": true, "kinetic_energy": "O 81%", "motion": "shifts OH groups"}, {"frequency_cm-1": 328, "symmetry": "Au (∥ b)", "relative_intensity": 6, "raman_active": false, "kinetic_energy": "O 92%", "motion": "shifts OH groups"}, {"frequency_cm-1": 362, "symmetry": "Bu (⊥ b)", "relative_intensity": 7, "raman_active": false, "kinetic_energy": "O 86%", "motion": "shifts OH groups"}, {"frequency_cm-1": 383, "symmetry": "Bg", "relative_intensity": null, "raman_active": true, "kinetic_energy": "O 97%", "motion": "shifts OH groups"}, {"frequency_cm-1": 387, "symmetry": "Ag", "relative_intensity": null, "raman_active": true, "kinetic_energy": "O 92%", "motion": "shifts OH groups"}, {"frequency_cm-1": 395, "symmetry": "Bu (⊥ b)", "relative_intensity": 5, "raman_active": false, "kinetic_energy": "O 83%", "motion": "shifts OH groups"}, {"frequency_cm-1": 425, "symmetry": "Ag", "relative_intensity": null, "raman_active": true, "kinetic_energy": "O 92%", "motion": "shifts OH groups"}, {"frequency_cm-1": 446, "symmetry": "Ag", "relative_intensity": null, "raman_active": true, "kinetic_energy": "O 92%", "motion": "shifts OH groups"}, {"frequency_cm-1": 465, "symmetry": "Bu (⊥ b)", "relative_intensity": 3, "raman_active": false, "kinetic_energy": "O 88%", "motion": "shifts OH groups"}, {"frequency_cm-1": 589, "symmetry": "Au (∥ b)", "relative_intensity": 63, "raman_active": false, "kinetic_energy": "H 94%", "motion": "turns OH groups"}, {"frequency_cm-1": 621, "symmetry": "Bg", "relative_intensity": null, "raman_active": true, "kinetic_energy": "H 99%", "motion": "turns OH groups"}, {"frequency_cm-1": 746, "symmetry": "Ag", "relative_intensity": null, "raman_active": true, "kinetic_energy": "H 94%", "motion": "turns OH groups"}, {"frequency_cm-1": 751, "symmetry": "Au (∥ b)", "relative_intensity": 0, "raman_active": false, "kinetic_energy": "H 94%", "motion": "turns OH groups"}, {"frequency_cm-1": 756, "symmetry": "Bu (⊥ b)", "relative_intensity": 41, "raman_active": false, "kinetic_energy": "H 91%", "motion": "turns OH groups"}, {"frequency_cm-1": 759, "symmetry": "Bg", "relative_intensity": null, "raman_active": true, "kinetic_energy": "H 98%", "motion": "turns OH groups"}, {"frequency_cm-1": 824, "symmetry": "Bu (⊥ b)", "relative_intensity": 7, "raman_active": false, "kinetic_energy": "H 92%", "motion": "turns OH groups"}, {"frequency_cm-1": 845, "symmetry": "Ag", "relative_intensity": null, "raman_active": true, "kinetic_energy": "H 91%", "motion": "turns OH groups"}, {"frequency_cm-1": 3668, "symmetry": "Ag", "relative_intensity": null, "raman_active": true, "kinetic_energy": "H 94%", "motion": "stretches O–H"}, {"frequency_cm-1": 3668, "symmetry": "Bu (⊥ b)", "relative_intensity": 12, "raman_active": false, "kinetic_energy": "H 94%", "motion": "stretches O–H"}, {"frequency_cm-1": 3681, "symmetry": "Bu (⊥ b)", "relative_intensity": 100, "raman_active": false, "kinetic_energy": "H 94%", "motion": "stretches O–H"}, {"frequency_cm-1": 3684, "symmetry": "Ag", "relative_intensity": null, "raman_active": true, "kinetic_energy": "H 94%", "motion": "stretches O–H"}]}, "ground_state": {"method": "r²SCAN+rVV10", "program": "dft", "energy_above_hull_meV_per_atom": 0, "magnetic_order": "antiferromagnetic"}, "notes_on_the_results": {"notes": ["The Born charges, as means over directions and each element's atoms, are 3.69 for Yb, −1.70 for O, 0.52 for H and −1.33 for Cl. A line's dipole needn't follow from the mean Born charges, since their principal values run from −2.01 to −1.25 for O and from −1.64 to −0.89 for Cl."]}, "run_times": {"this_property": ["r²SCAN+rVV10 finite-difference Γ-point phonons with their ground state (12 atoms, 280 k-points, spin-polarised): 54 min on 16 vCPUs (AMD EPYC).", "r²SCAN+rVV10 single point with Berry-phase polarisation, 25 runs (12 atoms, 396 k-points, spin-polarised): 78 s to 2.5 min each on 16 vCPUs (AMD EPYC), summing to 45 min.", "HSE06 single point (12 atoms, 54 k-points, spin-polarised): 3.6 min on 16 vCPUs (AMD EPYC).", "HSE06 DFPT permittivity and Born charges with their ground state (12 atoms, 54 k-points, spin-polarised): 19 min on 16 vCPUs (AMD EPYC).", "Together these used 32 vCPU-hours."]}}